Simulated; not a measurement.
{"formula": "CaBiCuS3", "space_group": "P2_1/m", "property": "lattice thermal conductivity", "of": {"temperature_K": 600}, "method": {"name": "the phonons' Boltzmann equation with three-phonon, four-phonon and isotope scattering, and wave-like tunnelling between branches, on forces from r²SCAN", "program": "The DFT code, phono3py 4.13 and FourPhonon 1.3, with our own scripts for the force constants", "known_error": "In our tests near 300 K, some in PBEsol, crystals that were too anharmonic for this method or had imaginary modes came out at 0.3 to 4 times the measured value."}, "notes": ["The crystal is taken as perfectly ordered, and any mixing of its elements on one kind of site, as in a solid solution, would usually lower the conductivity, and greatly if their masses differ widely.", "An element's sites are numbered in the order in which the structure lists them.", "Wavevectors q are in the reciprocal axes of the conventional cell.", "The vibrations are calculated without spin–orbit coupling, which can shift them with such heavy atoms.", "The remaining notes are on the crystal's structure and ground state.", "r²SCAN puts Cu's and Ag's filled d levels too high, so such a compound's gap is typically 0.6 to 1.1 eV too narrow, and can close.", "With spin–orbit coupling a gap in r²SCAN is usually too narrow, so it needn't be nearer the real one than the gap without."], "caution": "Some of these results are doubtful; see the notes after them.", "structure": {"cell": {"a": 8.256, "b": 3.881, "c": 8.512, "beta": 101.06}, "sites": [["Ca", "2e", 0.1717, 0.25, 0.2329], ["Bi", "2e", 0.6644, 0.25, 0.1734], ["Cu", "2e", 0.0818, 0.25, 0.5799], ["S", "2e", 0.099, 0.25, 0.8647], ["S", "2e", 0.5873, 0.25, 0.8367], ["S", "2e", 0.789, 0.25, 0.5041]], "relaxed_in": "r²SCAN", "starting_structure": "a calculated one from the Alexandria database"}, "values": {"conductivity_W_per_m_K": null}, "ground_state": {"method": "r²SCAN", "program": "dft", "energy_above_hull_meV_per_atom": 57, "magnetic_order": "none"}, "notes_on_the_results": {"notes": ["The conductivity isn't settled, since in displacements as large as thermal motion's at 600 K the cubic forces are 32.9% of the harmonic ones, and we trust force constants of the lattice at rest only up to 30%. The fitted force constants give no imaginary phonon.", "Its phonons' widths are on average 20.0% of their frequencies, counting none as over 100%, where we trust this perturbation theory only up to 8%. The solution itself came to 0.78 W/(m K), as a mean over directions. That and the figures below may be far off, and count as no values. In our tests, crystals that were too anharmonic mostly came out at 0.4 to 0.9 times their measured conductivities, but CuI at 4 times. The force constants were fitted to the forces in 118 randomly displaced supercells, with Born charges found by perturbation theory with r²SCAN.", "By direction, the solution came to 0.71 W/(m K) along a, 0.98 along b and 0.63 along c, and its principal values are 0.62, 0.75 and 0.98. The lowest lies 21° from c.", "The heat capacity is 1.83 MJ/(m³ K). In displacements as large as classical thermal motion's, the cubic forces are 33% of the harmonic ones. The strongest bonds set that figure, which says little of a loosely held atom. Over all the modes, most of which carry little heat, the phonons' widths are on average 20.0% of their frequencies. Four-phonon collisions make 18% of the scattering of those that carry the heat.", "Half of the heat is carried by phonons below 34 cm⁻¹, and nine tenths below 136, in a spectrum that reaches 295. Half is carried by free paths of over 8.1 nm, in modes that hold 0.53% of the heat capacity. Half is carried by phonons that are faster than 2.0 km/s, and half by those that live longer than 3.6 ps. These medians follow whichever modes still carry the heat, so more scattering can raise them.", "By frequency, in steps of 20 cm⁻¹ from zero, the shares of the heat are 18, 43, 18, 5, 3, 1, 2, 3 and 3%, with 4% above 180. By branch, counted from the lowest at each wavevector, the first 6 carry 27, 25, 22, 5, 2 and 2%, and the other 30 together 18%.", "These are the 8 modes with the largest shares of the heat on this mesh of 735 wavevectors, each with its number of equivalent wavevectors, its frequency, speed and lifetime, and their joint share: branch 1 at q = (1/7, 0, 0), ×2, 12 cm⁻¹, 2.2 km/s, 47 ps, 4.1%; branch 3 at q = (0, 1/15, 0), ×2, 27 cm⁻¹, 4.5 km/s, 9.8 ps, 3.6%; branch 2 at q = (0, 0, 1/7), ×2, 12 cm⁻¹, 2.1 km/s, 39 ps, 3.1%; branch 3 at q = (1/7, 0, −1/7), ×2, 31 cm⁻¹, 4.0 km/s, 11 ps, 3.0%; branch 3 at q = (1/7, 0, 0), ×2, 22 cm⁻¹, 3.7 km/s, 10 ps, 2.5%; branch 2 at q = (1/7, 1/15, 0), ×4, 20 cm⁻¹, 2.3 km/s, 15 ps, 2.3%; branch 3 at q = (0, 1/15, 1/7), ×4, 32 cm⁻¹, 3.8 km/s, 5.1 ps, 2.2%; branch 1 at q = (1/7, 1/15, 0), ×4, 16 cm⁻¹, 2.0 km/s, 17 ps, 2.1%. The modes nearest Γ also stand for the longer waves that the mesh misses, so their shares, and those of the lowest frequencies, depend on the mesh. The four-phonon rates are sampled at random, so the lifetime and share of a mode that is scattered mostly that way can be far off.", "It would be 13% higher without four-phonon scattering, the same with one isotope of each element, and the same by relaxation times, which treat every collision as resisting the flow. Tunnelling between modes gives 45% of it, or 0.35 W/(m K), which is left out of the shares of the heat above. Our own correction for the longest sound waves, which phono3py's mesh samples poorly, gives 9% of the conductivity. In grains of 100 nm, whose walls scatter every phonon, it is 0.72 W/(m K), or 92% as much. That includes 0.35 W/(m K) of tunnelling, which was calculated again with the walls' scattering added to the modes' widths. Of the heat in those grains, tunnelling aside, half is carried below 36 cm⁻¹ and nine tenths below 148, and the lowest three branches carry 68%. With tunnelling, the conductivity within such a grain is 0.63 W/(m K) along a, 0.92 along b and 0.57 along c. Tunnelling isn't calculated again for the mean values without four-phonon scattering and with one isotope of each element, but is held at 0.35 W/(m K).", "By the fitted force constants, the lowest optical mode at Γ is 46 cm⁻¹, with 79% of its kinetic energy on Bi and 12% on Ca; and the lowest mode of the waves that double the cell, at q = (1/2, 0, 1/2), is 26 cm⁻¹, with 44% of its kinetic energy on Bi, 33% on Cu and 22% on S (13% on S3). Under 40 cm⁻¹ the fit can be off by tens of cm⁻¹, and can hide a weak instability. A mode can be low because its atoms are heavy, so these shares needn't show which atom is held most loosely.", "At 600 K its phonons are strongly damped. Heat then also shifts their frequencies, which is left out, and can change the value by a third or more.", "A separate calculation of its harmonic spectrum, by frozen waves, found no imaginary mode at its own wavevectors."]}, "run_times": {"this_property": ["Drawing of randomly displaced supercells: 1 s on 4 vCPUs (Intel Xeon).", "r²SCAN single point, 92 runs: from 9 s (48 atoms, 6 k-points) to 34 s (60 atoms, 18 k-points) on 16 vCPUs (AMD EPYC), summing to 23 min.", "r²SCAN single point, 30 runs: from 16 s (36 atoms, 2×2×2 k-mesh) to 36 s (48 atoms, 5 k-points) on 4 vCPUs (AMD EPYC), summing to 12 min.", "r²SCAN DFPT permittivity and Born charges with their ground state (12 atoms, 80 k-points, further k-points of its own for the field's response): 44 s on 16 vCPUs (AMD EPYC).", "phono3py and FourPhonon, phonon Boltzmann transport with three-phonon scattering and randomly sampled four-phonon processes, after a fit of force constants to given forces (12 atoms, 735 three-phonon q-points): 6.0 min on 16 vCPUs (AMD EPYC).", "Together these used 8.7 vCPU-hours."]}}